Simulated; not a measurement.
{"material": "amorphous SiO₂/largely crystalline HfO₂ with an oxide layer of 50% In and 50% Sr", "family": "dipole layers between amorphous silica and largely crystalline hafnia", "design": {"dopant": "Sr", "codopant": "In", "share": 50}, "added_cations_1e14_per_cm2": {"In": 3.63, "Sr": 3.63}, "method": "Learned potentials made this structure. NEP89 quenched the two films, and PET-MAD relaxed them, and then, with every mass set to 25 u, melted the middle of the stack at 5000 K, held it at 3200 K for 4.5 ps, cooled it to 1400 K in 9 ps and then to 100 K, and relaxed it. r²SCAN at 500 eV (PAW, Γ point, dipole correction) then relaxed it for up to 12 steps, towards 0.12 eV/Å. Atoms tagged 0 stayed where the potentials put them, and those tagged 2 moved as one body. The undoped stacks' and crystalline oxides' values were calculated beforehand in the DFT code, with the same PAW files. A threshold shift is the vacuum step of a blank, which is the same stack with a layer of HfO₂, less this stack's.", "check_against_measurements": "This method missed its check: for six elements, differences between mean shifts were 0.32 V off, where 0.25 was allowed and predicting no change gives 0.44. That supports a large change's direction, and not its size. The other quantities are unchecked. No measured shift was compared for In. Measured with Sr alone, in other stacks: the most negative of five caps of unknown dose (Kirsch et al., Applied Physics Letters, 2008), whose shifts were 0.25 to 0.6 V in size (Sivasubramani et al., VLSI Symposium 2007).", "limits": "There is no silicon channel, gate metal or fixed charge, and the layer was put at the interface by hand. The potentials have no explicit long-range electrostatics. PET-MAD's energies favour large dipoles more than r²SCAN's do, so it probably exaggerates differences between layers. The slab's free faces can set its gap. The melt's height is fixed by an assumed volume for each oxide, which the added thickness mostly repeats.", "note": "This is one small glass. Its step scatters from glass to glass by 0.6 to 1.2 V, depending on the layer, so only the mean of many is a prediction. A state's shares are as the DFT code divides it among the atoms, and another division would give other shares.", "zero_of_the_shifts": "The blank only adds HfO₂ to HfO₂, which should shift nothing, yet its vacuum step lies 0.26 ± 0.05 V from that of the stack with no layer, for an unknown cause. So the zero of these shifts is unsure by about that much, and those from the blank were mostly more negative than the measured ones.", "threshold_shift_of_all_cells_V": {"mean": -0.814, "standard_error": 0.07, "cells": 127, "mean_from_the_stack_with_no_layer": -0.549}, "r2SCAN": {"vacuum_step_hafnia_less_silica_eV": -2.176, "slab_gap_eV": 3.039, "highest_filled_state_shares": {"O": 0.95, "Si": 0.03, "Hf": 0.01, "In": 0.0, "Sr": 0.01}, "lowest_empty_state_shares": {"O": 0.55, "Si": 0.01, "Hf": 0.18, "In": 0.23, "Sr": 0.04}, "threshold_shift_V": 1.031, "largest_force_left_eV_per_angstrom": 0.118, "dopants": {"In": {"effective_coordination_number": 4.18, "oxygen_bond_angstrom": 2.085, "share_of_its_oxygens_on_Si": 0.53, "share_of_its_oxygens_on_Hf": 0.59}, "Sr": {"effective_coordination_number": 4.78, "oxygen_bond_angstrom": 2.516, "share_of_its_oxygens_on_Si": 0.47, "share_of_its_oxygens_on_Hf": 0.63}}, "Si_O_Si_bridges": 42, "oxygens_on_one_Si": 12, "O_O_bonds": 0}, "structure_from_the_learned_potentials": {"cell_angstrom": [10.5, 10.5, 29.0], "elements": "O O O O O O O O O Si O O Si Si O Si Si Si O O O O O O O Si O O O O O Si O O O O O O O O O O Si Si Si O Si O O O Si O O O Si Si O O Si Si Si O Si O Si Si O O Si O Si Si O Hf O O Hf Hf Hf O O Hf Hf O O O O Hf O O O O Hf Hf Hf Hf Hf O O O O Hf Hf O O O Hf O Hf O O O Hf Hf O O Hf O O Hf O Hf O O O Hf Hf O O O O O O Hf O O O O O O O O O O O In O In O O O O O O Sr Sr O In Sr Sr In O", "tags": "011011101101010001010010001001110010000111001101111111010001000001001111211122121221111211221111112221122222122211212222221212211111221222121111111111111111111111", "positions_angstrom": [[2.528, 2.356, 7.766], [2.536, 7.873, 11.008], [9.237, 10.439, 10.666], [9.384, 2.866, 5.493], [2.862, 4.2, 11.197], [1.033, 3.36, 12.868], [8.361, 1.53, 12.524], [5.701, 1.542, 8.151], [4.436, 1.753, 10.289], [2.377, 8.564, 9.567], [9.777, 0.232, 5.763], [2.868, 3.682, 14.898], [1.121, 2.605, 8.54], [8.71, 10.451, 12.219], [4.651, 5.591, 5.223], [5.046, 5.304, 8.378], [5.757, 1.38, 6.538], [10.041, 9.441, 9.7], [10.267, 6.33, 7.579], [4.971, 0.48, 17.497], [6.161, 8.542, 7.881], [0.676, 4.146, 8.383], [8.184, 6.688, 11.898], [8.3, 8.687, 6.211], [2.06, 7.514, 8.364], [2.782, 2.344, 6.147], [4.562, 10.129, 11.992], [6.246, 7.569, 5.438], [6.214, 5.723, 7.346], [9.777, 7.912, 10.149], [1.177, 9.67, 9.652], [1.308, 3.645, 14.478], [2.756, 3.814, 5.459], [6.211, 10.37, 6.064], [6.963, 2.326, 10.456], [10.495, 1.789, 7.698], [9.468, 9.701, 8.217], [2.093, 6.323, 6.054], [4.251, 1.66, 5.925], [3.844, 9.135, 9.108], [1.256, 2.355, 10.179], [6.051, 8.588, 10.444], [6.706, 8.83, 6.384], [8.045, 3.649, 6.08], [5.846, 9.119, 11.937], [7.14, 3.875, 12.736], [3.29, 5.213, 6.042], [7.216, 9.782, 12.389], [2.877, 1.697, 12.265], [4.807, 6.643, 9.261], [4.349, 1.212, 11.801], [5.468, 4.017, 9.234], [5.459, 7.896, 12.928], [0.265, 6.379, 12.068], [1.117, 7.121, 7.093], [7.104, 2.436, 12.083], [1.428, 1.684, 5.498], [7.371, 4.934, 5.251], [9.78, 4.975, 8.345], [1.971, 2.9, 11.573], [6.162, 5.963, 5.74], [6.855, 2.518, 6.103], [9.676, 9.382, 6.646], [8.59, 4.231, 7.519], [10.389, 1.69, 6.067], [5.202, 8.232, 9.134], [3.717, 4.89, 7.572], [0.492, 8.458, 6.401], [4.624, 7.013, 13.968], [9.384, 5.362, 9.878], [5.662, 2.435, 9.487], [9.524, 6.563, 11.016], [3.497, 9.051, 23.777], [4.144, 9.367, 16.648], [7.501, 2.409, 15.234], [0.467, 7.971, 19.623], [1.748, 2.65, 23.346], [1.749, 7.899, 23.344], [8.814, 0.681, 19.523], [7.0, 6.61, 23.713], [10.138, 7.794, 16.103], [3.497, 5.235, 22.246], [5.248, 7.898, 23.345], [2.946, 10.145, 15.181], [5.507, 5.671, 14.242], [3.824, 10.292, 20.039], [5.192, 8.117, 18.034], [0.002, 10.486, 22.246], [0.125, 0.038, 20.181], [3.069, 6.702, 13.612], [10.496, 3.801, 23.77], [5.247, 9.366, 21.957], [1.853, 9.573, 19.317], [5.063, 8.34, 19.973], [5.243, 4.423, 19.294], [9.91, 5.829, 16.483], [5.338, 1.258, 19.251], [6.722, 2.88, 19.036], [10.499, 6.611, 23.713], [3.5, 1.361, 23.719], [1.749, 4.115, 21.955], [9.058, 2.118, 16.157], [8.906, 9.303, 16.684], [8.751, 9.37, 21.953], [1.751, 1.388, 21.765], [8.752, 6.64, 21.759], [8.748, 2.648, 23.339], [10.499, 9.053, 23.77], [8.846, 7.468, 19.762], [6.996, 3.799, 23.766], [5.245, 1.386, 21.759], [7.0, 1.36, 23.71], [8.592, 4.157, 19.156], [1.67, 6.368, 19.589], [5.248, 6.638, 21.761], [1.655, 0.808, 18.172], [5.247, 2.649, 23.34], [8.748, 4.118, 21.952], [8.754, 1.39, 21.757], [10.498, 5.234, 22.244], [1.751, 6.637, 21.761], [6.999, 10.483, 22.244], [8.389, 0.875, 17.585], [3.498, 3.802, 23.772], [9.21, 3.905, 17.23], [6.998, 5.235, 22.244], [3.498, 10.484, 22.25], [10.375, 5.258, 20.117], [1.202, 5.746, 17.74], [8.895, 9.175, 18.684], [8.068, 5.878, 15.485], [3.425, 5.208, 20.059], [1.751, 9.363, 21.953], [8.75, 7.901, 23.341], [7.01, 5.147, 20.129], [3.498, 6.61, 23.716], [10.499, 1.36, 23.716], [5.246, 4.116, 21.95], [9.622, 2.538, 19.514], [6.999, 9.051, 23.77], [8.634, 6.237, 18.21], [3.096, 7.843, 19.87], [0.594, 5.056, 14.997], [5.296, 5.221, 17.478], [6.975, 7.904, 20.141], [7.546, 5.702, 13.499], [9.763, 9.746, 13.146], [6.451, 6.826, 16.663], [5.59, 1.893, 12.648], [4.081, 2.781, 19.247], [2.477, 8.875, 17.546], [10.022, 0.207, 15.778], [6.898, 0.171, 20.116], [7.19, 8.667, 16.11], [5.36, 3.201, 14.739], [3.008, 5.71, 16.194], [0.566, 2.49, 15.39], [2.262, 6.018, 11.733], [0.949, 8.432, 13.788], [1.595, 2.709, 19.651], [1.515, 0.707, 16.125], [4.568, 7.666, 15.483]]}, "structure_after_r2SCAN": {"cell_angstrom": [10.5, 10.5, 29.0], "elements": "O O O O O O O O O Si O O Si Si O Si Si Si O O O O O O O Si O O O O O Si O O O O O O O O O O Si Si Si O Si O O O Si O O O Si Si O O Si Si Si O Si O Si Si O O Si O Si Si O Hf O O Hf Hf Hf O O Hf Hf O O O O Hf O O O O Hf Hf Hf Hf Hf O O O O Hf Hf O O O Hf O Hf O O O Hf Hf O O Hf O O Hf O Hf O O O Hf Hf O O O O O O Hf O O O O O O O O O O O In O In O O O O O O Sr Sr O In Sr Sr In O", "tags": "011011101101010001010010001001110010000111001101111111010001000001001111211122121221111211221111112221122222122211212222221212211111221222121111111111111111111111", "positions_angstrom": [[2.528, 2.356, 7.766], [2.48, 7.876, 10.997], [9.189, 10.397, 10.644], [9.384, 2.866, 5.493], [2.875, 4.115, 11.135], [0.972, 3.278, 12.75], [8.349, 1.453, 12.522], [5.701, 1.542, 8.151], [4.432, 1.736, 10.27], [2.364, 8.578, 9.555], [9.777, 0.232, 5.763], [2.708, 3.576, 14.853], [1.121, 2.605, 8.54], [8.684, 10.378, 12.198], [4.651, 5.591, 5.223], [5.046, 5.304, 8.378], [5.757, 1.38, 6.538], [10.041, 9.433, 9.689], [10.267, 6.33, 7.579], [4.741, 0.326, 17.223], [6.161, 8.542, 7.881], [0.676, 4.146, 8.383], [8.16, 6.746, 11.828], [8.3, 8.687, 6.211], [2.06, 7.514, 8.364], [2.782, 2.344, 6.147], [4.558, 10.089, 11.968], [6.246, 7.569, 5.438], [6.214, 5.723, 7.346], [9.819, 7.891, 10.106], [1.173, 9.693, 9.639], [1.172, 3.546, 14.359], [2.756, 3.814, 5.459], [6.211, 10.37, 6.064], [6.968, 2.268, 10.437], [10.495, 1.789, 7.698], [9.468, 9.701, 8.217], [2.093, 6.323, 6.054], [4.251, 1.66, 5.925], [3.839, 9.137, 9.114], [1.239, 2.288, 10.15], [6.074, 8.599, 10.404], [6.706, 8.83, 6.384], [8.045, 3.649, 6.08], [5.834, 9.073, 11.906], [7.173, 3.83, 12.659], [3.29, 5.213, 6.042], [7.195, 9.708, 12.42], [2.882, 1.651, 12.243], [4.792, 6.642, 9.266], [4.354, 1.172, 11.768], [5.468, 4.017, 9.244], [5.396, 7.794, 12.806], [0.245, 6.294, 11.977], [1.117, 7.121, 7.093], [7.109, 2.375, 12.063], [1.428, 1.684, 5.498], [7.371, 4.934, 5.251], [9.78, 4.975, 8.345], [1.971, 2.829, 11.519], [6.162, 5.963, 5.74], [6.855, 2.518, 6.103], [9.676, 9.382, 6.646], [8.59, 4.231, 7.519], [10.389, 1.69, 6.067], [5.195, 8.231, 9.121], [3.717, 4.89, 7.572], [0.492, 8.458, 6.401], [4.514, 6.894, 13.795], [9.327, 5.345, 9.853], [5.665, 2.429, 9.483], [9.498, 6.552, 10.961], [3.231, 8.794, 23.536], [3.919, 9.197, 16.416], [7.301, 2.24, 15.083], [0.224, 7.737, 19.373], [1.482, 2.394, 23.106], [1.482, 7.643, 23.103], [8.554, 0.443, 19.289], [6.734, 6.353, 23.472], [9.967, 7.628, 15.978], [3.231, 4.979, 22.005], [4.982, 7.642, 23.104], [2.712, 9.951, 14.959], [5.4, 5.567, 14.081], [3.573, 10.056, 19.79], [4.999, 7.963, 17.804], [-0.265, 10.229, 22.005], [-0.132, -0.205, 19.938], [2.978, 6.545, 13.432], [10.23, 3.544, 23.529], [4.981, 9.109, 21.716], [1.61, 9.33, 19.063], [4.814, 8.136, 19.734], [4.99, 4.187, 19.066], [9.718, 5.662, 16.296], [5.099, 1.039, 18.991], [6.467, 2.652, 18.8], [10.233, 6.355, 23.472], [3.233, 1.104, 23.478], [1.482, 3.858, 21.714], [8.865, 1.956, 15.975], [8.711, 9.139, 16.445], [8.484, 9.113, 21.712], [1.484, 1.131, 21.524], [8.485, 6.384, 21.518], [8.482, 2.392, 23.098], [10.233, 8.796, 23.53], [8.583, 7.274, 19.538], [6.729, 3.542, 23.525], [4.979, 1.13, 21.518], [6.733, 1.103, 23.469], [8.36, 3.934, 18.953], [1.424, 6.134, 19.372], [4.982, 6.381, 21.52], [1.44, 0.555, 17.931], [4.98, 2.392, 23.099], [8.481, 3.861, 21.711], [8.488, 1.133, 21.516], [10.231, 4.978, 22.004], [1.484, 6.38, 21.52], [6.732, 10.226, 22.003], [8.151, 0.678, 17.366], [3.232, 3.545, 23.531], [9.033, 3.729, 17.055], [6.731, 4.978, 22.003], [3.232, 10.227, 22.009], [10.117, 5.01, 19.882], [0.983, 5.51, 17.542], [8.631, 8.957, 18.447], [7.896, 5.707, 15.332], [3.164, 4.951, 19.827], [1.485, 9.107, 21.712], [8.483, 7.645, 23.1], [6.742, 4.903, 19.904], [3.232, 6.353, 23.475], [10.232, 1.103, 23.475], [4.98, 3.859, 21.709], [9.365, 2.302, 19.289], [6.732, 8.794, 23.529], [8.347, 6.04, 18.008], [2.865, 7.587, 19.636], [0.433, 4.951, 14.825], [5.072, 5.034, 17.276], [6.719, 7.672, 19.948], [7.412, 5.7, 13.331], [9.76, 9.649, 13.074], [6.303, 6.647, 16.523], [5.589, 1.848, 12.617], [3.829, 2.544, 18.997], [2.278, 8.61, 17.313], [9.828, 0.075, 15.595], [6.627, -0.074, 19.878], [7.02, 8.462, 15.854], [5.215, 3.163, 14.677], [2.812, 5.667, 16.03], [0.384, 2.377, 15.209], [2.222, 5.948, 11.515], [0.944, 8.277, 13.596], [1.347, 2.482, 19.381], [1.313, 0.585, 15.872], [4.401, 7.542, 15.296]]}, "run_times": ["melt and quench of 2 cells with the learned potential PET-MAD, 64 runs (162 atoms): 3,182 to 5,678 s each on 4 vCPUs (AMD EPYC, Intel Xeon).", "r²SCAN relaxation, 128 runs (162 atoms): 132 to 921 s each on 16 vCPUs (AMD EPYC, Intel Xeon).", "HSE06 single point, 4 runs (162 atoms): 503 to 770 s each on 16 vCPUs (AMD EPYC)."]}